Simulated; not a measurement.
{"reaction": "SnMe3(NMe2) → SnMe2(NMe2) + Me", "what": "Loss of Me from (dimethylamido)trimethyltin as a radical, in the gas", "ligands": {"Me": "methyl", "NMe2": "dimethylamido"}, "about": "Each species is calculated as one uncharged molecule in vacuum, in its lowest form found, whatever its form in a real solid, liquid or vapour. Molecules are chosen to fill series, and some have never been made.", "series": ["Loss of Me from MMe3(NMe2) as a radical, in the gas", "Loss of X from Sn(NMe2)X3 as a radical, in the gas", "Loss of Me from SnMe3Z as a radical, in the gas", "Loss of Me from SnMeₙ(NMe2)₄₋ₙ as a radical, in the gas"], "method": {"program": "The DFT code, in Gaussian basis sets, with all electrons and scalar relativity (X2C).", "structures": "Shapes, conformers and spins were searched with the learned potential OrbMol-v2. The lowest few of each spin were then relaxed in PBE0-D3(BJ), which also gave the harmonic vibrations. That used x2c-TZVPPall on C and H, and the energies' basis on other atoms.", "energies": "Single points on those structures, each with a search for lower electronic states, in x2c-TZVPPall (quadruple zeta from K on) with added diffuse functions, and with no counterpoise correction. Open shells are unrestricted, and so is a singlet where that lowers it. Each species has the spin that is lowest in ωB97M-V, which is the main method. ωB97M(2) is a double hybrid.", "CCSD(T)": "On restricted Hartree–Fock orbitals, in x2c-TZVPPall, plus MP2's change on going to x2c-QZVPPall with added diffuse functions. Hf to Hg instead have cc-pwCVTZ-PP and cc-pwCVQZ-PP, with core potentials. The valence is correlated, with any shells just under it, and the rest is frozen. It isn't extrapolated to a complete basis.", "thermal_terms": "An ideal gas at 1 bar, of rigid rotors with PBE0-D3(BJ)'s unscaled harmonic vibrations. The entropy of modes under about 100 cm⁻¹ is damped by Grimme's formula. Only one conformer counts, so entropies and free energies of floppy molecules are rough. All the methods share these terms, and the spin–orbit shift.", "charges_and_bond_orders": "Intrinsic charges and spin populations come from the DFT code's own form of intrinsic atomic orbitals, and bond orders are Wiberg–Mayer indices in similar orbitals.", "spin_orbit_coupling": "Its shift is that of self-consistent two-component PBE0, in a triple-zeta basis with spin–orbit core potentials on heavy atoms. A light degenerate radical has its first-order lowering instead, and a free F, Cl or Br atom has its hydride's shift plus that lowering (an atom's from the DFT code's built-in PBE atom)."}, "check_against_measurements": "On 36 measured main-group bond enthalpies (nearly all to H, halogens or alkyls, and none of them to Ga or In), ωB97M-V is off by a mean of 10 kJ/mol (3.1%), and passes the marks that were set beforehand. Its changes between like molecules are 18% off, and 40 of the 40 clear ones have the right sign. The other methods' mean errors are PBE0-D3(BJ) 4.7% on 39, r²SCAN-D4 5.4% on 39, ωB97M(2) 3.3%, CCSD(T) 3.3% on 38. Cases that the two ωB97M functionals were probably fitted to don't count for those.", "check_of_the_search": "Of 139 random reactions that were searched again, with 2.5 times the effort and other random starts, 0 of 263 species and 2 of 32 saddles came out over 4 kJ/mol lower. The largest fall in a barrier was 41 kJ/mol (13%). The reaction enthalpies moved by a mean of 0.1 kJ/mol (0.04%). That leaves out 1 whose repeat hadn't ended.", "products_less_reactants": {"enthalpy_at_298_K_kJ_per_mol": {"ωB97M-V": 278.5, "PBE0-D3(BJ)": 264.9, "r²SCAN-D4": 240.7, "ωB97M(2)": 282.4, "CCSD(T)": 278.2}, "agreement": "The 5 values agree on its sign. They span 42 kJ/mol, or 15% of ωB97M-V's.", "its_parts_kJ_per_mol": {"ωB97M-V electronic energy": 292.6, "spin–orbit shift": -0.2, "PBE0-D3(BJ) zero-point energy": -17.9, "heating to 298 K": 4.0}, "PBE0-D3(BJ)_entropy_at_298_K_J_per_mol_K": 155, "ωB97M-V_Gibbs_energy_at_1_bar_kJ_per_mol": {"298 K": 232, "500 K": 199, "700 K": 167}, "D3(BJ)_dispersion's_part_of_PBE0's_value_kJ_per_mol": 8.3}, "the_broken_bond_in_PBE0-D3(BJ)": {"ligand": "Me", "distances_Å": {"Sn–C": 2.152}, "bond_order": 0.84, "relaxed_force_constant_N_per_m": 205, "ligand's_intrinsic_charge_e": -0.3, "ligand's_Bader_charge_e": -0.39, "electronic_energy_to_part_the_unrelaxed_fragments_kJ_per_mol": 316, "their_relaxation_afterwards_kJ_per_mol": {"the rest": -5, "the ligand": -32}}, "ceilings_on_the_rate": {"method": "A rough ceiling, as no path was searched: the equilibrium constant, times the rate at which the two products would rejoin if every collision of hard spheres 5 Å across did so, and at most kT/h. A barrier to rejoining, a change of spin or the need to line up makes the real rate lower, perhaps by powers of ten. It's the forward rate alone, in the high-pressure limit, so a small molecule at a reactor's pressure can be far slower, and a surface far faster. The rates aren't checked against measurements, and an error of 10 kJ/mol changes one 8-fold at 300 °C. The methods share their entropies, whose error can be tenfold too, and isn't in the spread.", "200 °C": {"log10_of_the_rate_per_s": {"ωB97M-V": -12.5, "PBE0-D3(BJ)": -11.0, "r²SCAN-D4": -8.3, "ωB97M(2)": -12.9, "CCSD(T)": -12.5}, "spread_across_methods_in_powers_of_ten": 4.6, "in_ωB97M-V": {"set_by": "the products' parting", "ΔH_kJ_per_mol": 279, "log10_of_the_prefactor_of_exp(−ΔH/RT)_per_s": 18.3}}, "300 °C": {"log10_of_the_rate_per_s": {"ωB97M-V": -7.1, "PBE0-D3(BJ)": -5.9, "r²SCAN-D4": -3.7, "ωB97M(2)": -7.5, "CCSD(T)": -7.1}, "spread_across_methods_in_powers_of_ten": 3.8, "in_ωB97M-V": {"set_by": "the products' parting", "ΔH_kJ_per_mol": 278, "log10_of_the_prefactor_of_exp(−ΔH/RT)_per_s": 18.2}}, "400 °C": {"log10_of_the_rate_per_s": {"ωB97M-V": -3.3, "PBE0-D3(BJ)": -2.3, "r²SCAN-D4": -0.4, "ωB97M(2)": -3.6, "CCSD(T)": -3.3}, "spread_across_methods_in_powers_of_ten": 3.2, "in_ωB97M-V": {"set_by": "the products' parting", "ΔH_kJ_per_mol": 277, "log10_of_the_prefactor_of_exp(−ΔH/RT)_per_s": 18.2}}}, "species": [{"species": "SnMe3(NMe2)", "name": "(dimethylamido)trimethyltin", "formula": "C5H15NSn", "spin": "singlet", "starts_relaxed": {"by the learned potential": 24, "by DFT, until clearly higher": 2}, "in_PBE0-D3(BJ)": {"bonds_to_the_centre": [{"ligand": "Me", "count": 2, "distances_Å": {"Sn–C": 2.14}, "bond_order": 0.88, "relaxed_force_constant_N_per_m": 217, "ligand's_intrinsic_charge_e": -0.28}, {"ligand": "Me", "count": 1, "distances_Å": {"Sn–C": 2.152}, "bond_order": 0.84, "relaxed_force_constant_N_per_m": 205, "ligand's_intrinsic_charge_e": -0.3}, {"ligand": "NMe2", "count": 1, "distances_Å": {"Sn–N": 2.046}, "bond_order": 0.78, "relaxed_force_constant_N_per_m": 250, "ligand's_intrinsic_charge_e": -0.4}], "angles_degrees": {"C–Sn–C": [111, 113], "C–Sn–N": [105, 110]}, "centre's_charge_e": {"intrinsic": 1.27, "Bader": 1.74}, "dipole_moment_D": 1.0, "highest_filled_level_eV": -5.69, "orbital_gap_eV": 5.3, "zero_point_energy_kJ_per_mol": 496.2, "entropy_at_298_K_J_per_mol_K": 472, "strongest_harmonic_infrared_bands_[cm⁻¹,km/mol]": [[776, 171], [988, 85], [1230, 75], [2927, 226], [3003, 139]], "atoms_Å": "Sn 0.000 0.000 0.000; C 0.505 -1.216 -1.688; H -0.397 -1.445 -2.255; H 1.206 -0.692 -2.337; H 0.965 -2.149 -1.362; C -0.687 1.951 -0.549; H 0.029 2.429 -1.218; H -0.808 2.578 0.334; H -1.647 1.870 -1.060; C 1.632 0.109 1.399; H 1.334 0.680 2.278; H 2.495 0.595 0.943; H 1.921 -0.894 1.714; C -1.492 -2.319 1.162; N -1.614 -0.915 0.862; C -2.289 -0.203 1.918; H -1.000 -2.850 0.343; H -2.484 -2.772 1.290; H -0.925 -2.530 2.087; H -2.396 0.855 1.665; H -1.778 -0.265 2.895; H -3.301 -0.603 2.064"}}, {"species": "SnMe2(NMe2)", "name": "(dimethylamido)dimethyltin", "formula": "C4H12NSn", "spin": "doublet", "⟨S²⟩_in_ωB97M-V": 0.756, "starts_relaxed": {"by the learned potential": 24, "by DFT, until clearly higher": 1}, "in_PBE0-D3(BJ)": {"bonds_to_the_centre": [{"ligand": "Me", "count": 2, "distances_Å": {"Sn–C": 2.172}, "bond_order": 0.89, "relaxed_force_constant_N_per_m": 183, "ligand's_intrinsic_charge_e": -0.27}, {"ligand": "NMe2", "count": 1, "distances_Å": {"Sn–N": 2.056}, "bond_order": 0.93, "relaxed_force_constant_N_per_m": 234, "ligand's_intrinsic_charge_e": -0.28}], "angles_degrees": {"C–Sn–C": [108], "C–Sn–N": [102]}, "centre's_charge_e": {"intrinsic": 0.83, "Bader": 1.21}, "centre's_intrinsic_spin_population": 0.59, "dipole_moment_D": 0.28, "highest_filled_level_eV": -5.07, "orbital_gap_eV": 2.58, "zero_point_energy_kJ_per_mol": 400.1, "entropy_at_298_K_J_per_mol_K": 432, "strongest_harmonic_infrared_bands_[cm⁻¹,km/mol]": [[768, 50], [990, 70], [1233, 46], [2964, 284], [3009, 93]], "atoms_Å": "Sn 0.000 0.000 0.000; C 1.563 -0.912 1.200; H 2.083 -0.134 1.759; H 1.100 -1.612 1.897; H 2.283 -1.440 0.576; C -1.345 1.066 1.331; H -0.775 1.789 1.915; H -1.810 0.343 2.003; H -2.116 1.594 0.773; C -2.480 -1.449 -1.017; N -1.132 -1.627 -0.546; C -0.504 -2.790 -1.116; H -2.933 -0.562 -0.569; H -3.097 -2.313 -0.737; H -2.545 -1.348 -2.111; H -1.060 -3.696 -0.839; H 0.516 -2.903 -0.743; H -0.463 -2.762 -2.216"}}, {"species": "Me", "name": "methyl radical", "formula": "CH3", "smiles": "[CH3]", "spin": "doublet", "⟨S²⟩_in_ωB97M-V": 0.753}], "run_times": ["search over shapes, conformers and spins, with the learned potential OrbMol-v2, 3 runs (4 to 22 atoms): 14 to 167 s each on 4 vCPUs (AMD EPYC).", "PBE0-D3(BJ) relaxations and vibrations, in the DFT code, 2 runs (18 to 22 atoms): 273 to 275 s each on 8 vCPUs (AMD EPYC).", "single points in four functionals, with PBE0's charges and bond orders, in the DFT code, 2 runs (18 to 22 atoms): 120 to 177 s each on 8 vCPUs (AMD EPYC).", "PBE0-D3(BJ) relaxations and vibrations, in the DFT code (4 atoms): 14 s on 4 vCPUs (Intel Xeon).", "single points in four functionals, with PBE0's charges and bond orders, in the DFT code (4 atoms): 15 s on 4 vCPUs (AMD EPYC).", "PBE0 single points without and with spin–orbit coupling, in the DFT code (22 atoms): 16 s on 8 vCPUs (AMD EPYC).", "CCSD(T) in a triple-zeta basis, and MP2 in a quadruple-zeta one, in the DFT code, 2 runs (18 to 22 atoms): 309 to 746 s each on 32 vCPUs (AMD EPYC).", "PBE0 single points without and with spin–orbit coupling, in the DFT code, 2 runs (4 to 18 atoms): 3 to 75 s each on 4 vCPUs (AMD EPYC).", "CCSD(T) in a triple-zeta basis, and MP2 in a quadruple-zeta one, in the DFT code, in which at least one calculation stopped for want of memory (18 atoms): 105 s on 16 vCPUs (AMD EPYC).", "CCSD(T) in a triple-zeta basis, and MP2 in a quadruple-zeta one, in the DFT code (4 atoms): 4 s on 4 vCPUs (AMD EPYC).", "PBE0-D3(BJ) single points of the two unrelaxed fragments, in the DFT code (18 atoms): 10 s on 8 vCPUs (AMD EPYC)."]}